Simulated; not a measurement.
{"fragment": "Pt(CH3)3", "formula": "PtC3H9", "face": "PtSi(011)", "about": "Part of a network of reactions for the thermal atomic layer deposition of PtSi on itself. The slab was cut from the crystal at rev-vdW-DF2's lattice (a = 5.657, b = 3.626, c = 5.967 Å), and is 8.2 Å thick, with its lowest 50% of atoms held and Si outermost. In rev-vdW-DF2 it had the lowest surface energy of 37 endings of 9 low-index faces that aren't polar, each in its smallest cell, at chemical potentials midway between those of the film's equilibria with its two neighbouring solids. In rev-vdW-DF2's tests of this slab with Cl, CO and an adatom, a finer k-mesh than the energies' moved an energy of adsorption by up to 0.02 eV (1.4%), and more held layers by 0.11 eV (9.7%), where the percentages are of those energies' mean size.", "method": "Plane-wave PAW DFT. rev-vdW-DF2 made the structures and vibrations, from starts that learned potentials proposed, and r²SCAN+rVV10, optB88-vdW and RPBE are single points on those structures. optB88-vdW is close kin to rev-vdW-DF2, so their agreement shows little, and RPBE has no dispersion, so it binds large fragments too weakly. A star marks what is adsorbed. Each fragment is alone in its cell on a clean face, where a film that grows is crowded and rough. Energies are electronic, with no zero-point energy unless they say so. The slab is Pt48Si48, with its lowest 48 atoms held, in a cell of 1.58 nm² by 25 Å, with a dipole correction. Its k-mesh is 2×2 shifted for structures and 2×2 shifted for energies, which are extrapolated from a Gaussian smearing of 0.2 eV. Each energy had a search for lower electronic states. rev-vdW-DF2's also tested for a magnet, and the other methods have spin only where it found one. Free molecules and solids were relaxed in rev-vdW-DF2 too, in cells and meshes of their own, and each method has one cutoff for them and the slab. Atoms count as bonded within 1.22 times the sum of their covalent radii plus 0.1 Å, and hollows of different stacking aren't told apart. Wavenumbers are with the slab held still, so by the reduced mass the stretch of a bond to one of its atoms is too low, by up to about half where that atom is much the lighter.", "search": "The learned potential PET-MAD relaxed 56 starts, which were made by docking it at random sites. It then tried 32 changes to the lowest. Another learned potential relaxed 96 more starts. DFT relaxed 4 of the proposed structures.", "known_errors": ["Against 9 binding energies of H, O and small molecules on Ru, Rh and Ir, derived from measurements, the mean absolute error was 0.33 eV (29% of the mean size) in rev-vdW-DF2, 0.49 (43%) in r²SCAN+rVV10, 0.33 (29%) in optB88-vdW and 0.29 (25%) in RPBE. In rev-vdW-DF2, all of them were too strong. RPBE's error is mostly that of NH₃ and two alkanes, which it binds too weakly or not at all. In rev-vdW-DF2, 7 differences between them of over 0.2 eV (0.61 on average) were 25% off, and 100% had the right sign. So rev-vdW-DF2 missed our pass mark (0.2 eV and 25%, with differences under 50% off and 85% right in sign). Trends between faces are barely tested. No measured case had a halogen, a precursor or a large ligand, or was on Mo or a compound.", "In all 26 whole reactions that were checked against tabulated enthalpies (of metal halides, carbonyls and RuO₄), all four methods put the way from the gaseous precursor to the film too far uphill, by a mean 1.6 to 1.9 eV a molecule (47% to 57% of the mean size). Their spread doesn't show this error, and how it's shared among the steps is unknown.", "A random 75 early fragments were searched again, about three times as hard and from another seed. In rev-vdW-DF2 that found a state over 0.1 eV lower (3% of a mean formation energy) in 6 of them, by at most 0.8 eV. The larger ones among them had had about 50 to 65 starts on PET-MAD, where later ones have 112."], "first_starts_that_became_something_else_on_PET-MAD": {"Pt(CH3)2* + CH3*": 43, "Pt(CH3)* + 2 CH3*": 1}, "formation_energy_eV": {"reaction": "Pt(solid) + 3 CH4(g) → Pt(CH3)3* + 1.5 H2(g)", "rev-vdW-DF2": 1.76, "r²SCAN+rVV10": 1.68, "optB88-vdW": 1.72, "RPBE": 2.47, "range": "0.79 eV, 41% of their mean size (0.08 eV without RPBE)", "signs": "agree"}, "in_rev-vdW-DF2": {"bonded": "Pt to 2 Pt and 2 Si", "bonds_to_the_slab_Å": {"Pt1–Si(s)": [2.38, 2.38], "Pt1–Pt(s)": [2.9, 3.05]}, "own_bonds_Å": {"Pt1–C2": 2.09, "Pt1–C6": 2.18, "Pt1–C10": 2.13}, "bader_charge_e": -0.36, "bader_charges_e": {"Pt1": -0.15, "C2": -0.07, "C6": -0.13, "C10": -0.11}, "work_function_eV": {"clean": 5.07, "with_it": 4.88}, "d_band_centre_of_the_bonded_atoms_when_clean_eV": -3.4, "largest_move_of_a_slab_atom_Å": 0.09, "wavenumbers_cm-1": "39 44 70 76 82 96 110 115 150 178 215 230 441 480 513 762 781 794 801 812 818 1158 1169 1209 1392 1401 1405 1409 1417 1423 2953 2955 2956 3049 3054 3055 3057 3059 3061", "poses_and_their_eV_above_it_on_the_structures_mesh": [["Pt to 2 Pt and 2 Si", 0.0], ["Pt to 1 Pt and 1 Si; C to 1 Si", 0.41], ["Pt to 1 Pt and 1 Si", 0.54]], "structure_Å": "Pt1 0.00 0.00 1.47; C2 -1.48 0.17 2.94; H3 -2.35 -0.41 2.62; H4 -1.73 1.24 3.03; H5 -1.08 -0.21 3.89; C6 1.12 1.36 2.75; H7 2.15 1.42 2.39; H8 1.08 0.88 3.74; H9 0.67 2.37 2.81; C10 1.07 -1.51 2.53; H11 2.11 -1.16 2.54; H12 1.00 -2.49 2.05; H13 0.66 -1.56 3.55; Pt(s) 1.09 -0.34 -1.20; Pt(s) -1.69 0.57 -1.01; Si(s) 0.28 1.79 -0.07; Si(s) -0.91 -1.58 -0.05"}, "doubts": ["Some of these results are doubtful; see the notes after them."], "notes_on_the_results": {"doubts": ["In DFT 1 of its 4 starts didn't stay whole, and the lowest of those became Pt(CH3)2* + CH3*, so this minimum may be a high and short-lived one, whose energy is no guide to how strongly the face binds it."]}, "run_times": ["a search for a fragment's poses with the learned potential PET-MAD (109 atoms): 405 s on 16 vCPUs (AMD EPYC).", "relaxations with a learned potential, and not DFT (109 atoms): 20 s on one shared H100.", "rev-vdW-DF2 relaxation of a slab, 5 runs (96 to 109 atoms): 43 to 1,394 s each on 16 vCPUs (AMD EPYC, Intel Xeon).", "rev-vdW-DF2 single point on a slab, with a search for lower electronic states, 3 runs (96 to 109 atoms): 25 to 312 s each on 16 vCPUs (AMD EPYC).", "r²SCAN+rVV10 single point on a slab, with a search for lower electronic states, 2 runs (96 to 109 atoms): 137 to 337 s each on 16 vCPUs (AMD EPYC).", "optB88-vdW single point on a slab, with a search for lower electronic states, 2 runs (96 to 109 atoms): 42 to 70 s each on 16 vCPUs (AMD EPYC, Intel Xeon).", "RPBE single point on a slab, with a search for lower electronic states, 2 runs (96 to 109 atoms): 25 to 32 s each on 16 vCPUs (AMD EPYC).", "rev-vdW-DF2 force constants of an adsorbate by finite differences in the DFT code, 3 runs (109 atoms): 593 to 1,524 s each on 16 vCPUs (AMD EPYC, Intel Xeon)."]}